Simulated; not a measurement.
{"title": "Co-reactant's ligand exchange, on α-cristobalite SiO₂(101) with 4.9 single silanols per nm²: first SnMe(NMe₂)₃ binds at O–H and loses NMe₂ as HNMe₂; and in this step H₂O replaces the grafted group's NMe₂ with OH, releasing HNMe₂", "sort": "co-reactant's ligand exchange", "process": "Steps of this sort occur in a co-reactant's half-cycle of atomic layer deposition. These molecules and this surface are one of many combinations that were calculated for comparison, and need not be a working process.", "equation": "O–SnMe(NMe₂)₂* + H₂O → O–SnMe(NMe₂)(OH)* + HNMe₂", "notation": "A star marks what is bound to the surface. The atoms before a grafted atom count the surface's hydrogens that its ligands have taken, and it may be bonded to more. Me is methyl and NMe₂ is dimethylamido.", "surface": "α-cristobalite SiO₂(101) with 4.9 single silanols per nm², carrying the product of O–H* + SnMe(NMe₂)₃ → O–SnMe(NMe₂)₂* + HNMe₂. Its Sn atom is bonded to one O of the face's own", "molecules": ["SnMe(NMe₂)₃, tris(dimethylamido)(methyl)tin", "H₂O, water", "HNMe₂, dimethylamine"], "series": [{"series": "on several surfaces: first SnMe(NMe₂)₃ binds at X–H and loses NMe₂ as HNMe₂; and in this step H₂O replaces the grafted group's NMe₂ with OH, releasing HNMe₂", "what_changes": "the surface", "here": "α-cristobalite SiO₂(101) with 4.9 single silanols per nm²"}, {"series": "on α-cristobalite SiO₂(101) with 4.9 single silanols per nm²: first MMe(NMe₂)₃ binds at O–H and loses NMe₂ as HNMe₂; and in this step H₂O replaces the grafted group's NMe₂ with OH, releasing HNMe₂", "what_changes": "the central atom M", "here": "Sn"}, {"series": "on α-cristobalite SiO₂(101) with 4.9 single silanols per nm²: first a precursor of Sn binds at O–H and loses NMe₂ as HNMe₂; and in this step H₂O replaces the grafted group's NMe₂ with OH, releasing HNMe₂", "what_changes": "the rest of the precursor", "here": "SnMe(NMe₂)₃"}, {"series": "on α-cristobalite SiO₂(101) with 4.9 single silanols per nm²: first SnMe(NMe₂)₃ binds at O–H and loses NMe₂ as HNMe₂; and in this step H₂O replaces the grafted group's L with OH, releasing HL", "what_changes": "which ligand L reacts", "here": "NMe₂"}, {"series": "on α-cristobalite SiO₂(101) with 4.9 single silanols per nm²: first SnMe(NMe₂)₃ binds at O–H and loses NMe₂ as HNMe₂; and in this step HY replaces the grafted group's NMe₂ with Y, releasing HNMe₂", "what_changes": "the molecule HY", "here": "H₂O"}, {"series": "on α-cristobalite SiO₂(101) with 4.9 single silanols per nm²: first SnMe(NMe₂)₃ binds at O–H and loses NMe₂ as HNMe₂; and in this step H₂O replaces the grafted group's NMe₂ with OH, releasing HNMe₂, with or without a helper, whose own adsorption counts in energies from the gas", "what_changes": "the helping molecule", "here": "none"}], "method": {"slab": "The slab was cut from the bulk crystal, with two sheets of tetrahedra. Its lowest layers are held at the bulk's places, and their cut bonds are capped with H. Its top was annealed with the learned potential PET-MAD-S 1.6, and r²SCAN+rVV10 then chose among several forms. The cell has r²SCAN+rVV10's own lattice constants. For this record DFT relaxed all but the 40 held atoms of the slab's 134 (SnSi₃₂C₅H₃₀N₂O₆₄), in a periodic cell of 12.86 by 12.86 Å at 99° (1.63 nm²) that is 27.5 Å high. Any DFT that went into making the slab beforehand, as for its lattice constants, was done in our DFT code, another plane-wave PAW code.", "dft": "Plane-wave PAW DFT in VASP 6.6.1, with a cutoff of 500 eV, the Γ point alone, Gaussian smearing of 0.01 eV and a dipole correction. Each gas is one molecule in a box, at the same cutoff. The PAW datasets are VASP's C_GW_new, H_GW, N_GW_new, O_GW_new, Si and Sn_d, whose projectors are applied in real space on slabs. Structures were converged on r²SCAN+rVV10's own forces, to 0.03 eV/Å unless a doubt says otherwise, by our optimiser, in which a learned potential only chooses the next point. Each energy is then a single point from a fresh start, with its total moment held at a whole number. Where a closed shell on a slab had orbitals that polarise easily, or a narrow gap, a start with opposed moments was tried too, and a triplet if that won, if the gap was narrow or, in r²SCAN+rVV10, if one atom had filled and empty levels close together. A molecule with a small gap was tried at other total moments. Other methods began from r²SCAN+rVV10's moments, and on a slab kept an open shell's total. The lowest state is given, and that search can miss a lower one. The values in HSE06-D3(BJ), rev-vdW-DF2 and RPBE are such single points on r²SCAN+rVV10's structures, and not those methods' own minima or saddles. RPBE has no dispersion term, so can put a state that dispersion binds, as it does a large adsorbed molecule, far too high. Short launches in RPBE start each run, seed its spins, and print the charges of r²SCAN+rVV10's orbitals, which they then hold still. Their energies and forces, of which VASP can warn, aren't used.", "search": "Paths were searched with the potential PET-MAD (PET-MAD-S 1.6, learned from r²SCAN without spin), with D3(BJ) added. From 6 choices of reacting atoms it relaxed 224 poses with the bonds half made, tried to climb from 32 of them to saddles, and drove the bonds from 20 other starts, and found 47 paths, repeats included. The choices were of these sorts: at the grafted Sn, with the molecule's hydrogen going straight to the NMe₂; at the grafted Sn, with the molecule's proton passed on by an OH bonded to one Si. A second learned potential made 167 further searches for saddles and relaxed 200 poses of the adsorbed gas. The path that is given began as the second potential's proposal. 10 of the lowest paths were then tried in DFT. The record gives one that runs downhill from the gas if there is one, and otherwise the lowest, preferring those without side reactions. Each saddle has a negative curvature in DFT, and was followed down on both sides. A lower path, or another reaction altogether, may exist. Any barrier between the gas and the path's start wasn't searched for in DFT.", "clusters": "A value “on a cluster” is the slab's in HSE06-D3(BJ), plus the named method's less HSE06-D3(BJ)'s on C3H18N2O3SiSn, which is cut from each structure around the reacting atoms, with H on its 6 cut bonds. A gas is its own cluster. Those runs are PySCF's, all-electron and scalar-relativistic (X2C), with density fitting and no counterpoise correction. The functionals are in x2c-TZVPPall with added diffuse functions, and the VV10 and rVV10 terms are evaluated on densities that were converged without them. CCSD(T) is on restricted Hartree–Fock orbitals in x2c-TZVPPall, with a frozen core, and without the empty natural orbitals that MP2 and HSE06 hardly fill. MP2 adds those orbitals and the step to x2c-QZVPPall with diffuse functions, without extrapolating. Whatever the cluster leaves out, such as most of a molecule's binding by dispersion, stays the hybrid's. In six other cases, ωB97M-V's values on a cluster lay a mean 0.07 eV (6%) from its values on the whole slab in our DFT code, mostly binding more, and 0.19 eV (25%) for one adsorption.", "zero_point_terms": "They are harmonic, from the vibrations of 13 atoms at and around the reacting bonds, with all the others held. Each is for r²SCAN+rVV10's own states, and needn't suit a method whose value is between others. None is given for a value whose free molecule isn't wholly among those atoms. DFT's are from central differences of 0.03 Å, which soften the turning of an X–H, so that a free H₂'s or HF's reads up to about 200i cm⁻¹. "}, "known_errors": ["This sort of step missed our check against measurements. Against 4 measured apparent activation energies, of silanes with silica's OH and of water with Al–CH₃, with zero-point terms added, r²SCAN+rVV10 was off by 0.27 eV on average (31% of their mean size), and too low in 2. On the same structures the error was 0.26 eV (30%) in HSE06-D3(BJ), 0.28 eV (33%) in rev-vdW-DF2, 0.48 eV (56%) in RPBE. Of 5 differences over 0.3 eV between those cases, r²SCAN+rVV10 had the right sign in 3, and was off by 0.45 eV (55%) on average. One reference was measured in supercritical CO₂, and one is our slope through two measured rates. No barrier of a metal precursor, or on a nitride, was checked. As a rough test of energies, one molecule's ligand exchanges in r²SCAN+rVV10 released this share of a whole cycle's measured heat, which includes the film's condensation: 72% for Al₂O₃. These checks, and any counts of repeated searches, are from calculations in our DFT code, another code. On our DFT code's structures for 81 cases, VASP's barriers and energies differed from that code's by a mean 0.016 eV in r²SCAN+rVV10 (1.4% of their mean size), by 0.009 eV or less in HSE06-D3(BJ) and RPBE (under 1%), and by 0.031 eV in rev-vdW-DF2 (3%). In the 38 quickest of 64 cases that were repeated whole, r²SCAN+rVV10's values differed by a median 0.013 eV (1%). But three of those searches ended with another path or site, and had values up to fourfold, or 1.5 eV, apart.", "In 97 random steps of this kind, searched with one potential, a second search with twice the tries found a path more than 0.1 eV lower, or one with no barrier, in 16, where barriers averaged 0.9 eV. Three slower ones hadn't ended, and neither search can find a mechanism that wasn't among its routes.", "In our DFT code, a finer k-mesh moved barriers and reaction energies by under 0.01 eV on average (under 1%), and by 0.17 eV at most.", "Energies are electronic ones, extrapolated to no smearing, with no zero-point, thermal or entropy terms and no spin–orbit coupling. They hold for this slab and coverage, and the slab's size wasn't varied for this case."], "reacting_bonds": {"site_and_mechanism": "at the grafted Sn, with the molecule's proton passed on by an OH bonded to one Si", "bonds_to_form": ["Sn112–O135", "H136–O106", "H109–N127"], "bonds_to_break": ["O135–H136", "O106–H109"], "bonds_free_to_break_or_stay": ["Sn112–N127"]}, "outcome": "One saddle was found on the path. The path's largest rise is from the path's end to the products apart.", "values": [{"quantity": "barrier", "definition": "The energy of the saddle less that of the path's start.", "eV": {"r²SCAN+rVV10": 0.02, "CCSD(T) on a cluster": 0.1, "HSE06-D3(BJ)": 0.05, "rev-vdW-DF2": 0.02, "RPBE": 0.07, "ωB97M-V on a cluster": 0.1}, "agreement": "The slab's 3 methods with dispersion span 0.03 eV.", "zero_point_term_to_add_eV": {"r²SCAN+rVV10": -0.07}}, {"quantity": "saddle's energy from the gas", "definition": "The energy of the saddle less that of the reactants apart. It's negative where the saddle lies below the gas's level.", "eV": {"r²SCAN+rVV10": -0.68, "CCSD(T) on a cluster": -0.41, "HSE06-D3(BJ)": -0.48, "rev-vdW-DF2": -0.53, "RPBE": 0.07, "ωB97M-V on a cluster": -0.47}, "agreement": "The slab's 3 methods with dispersion agree on the sign, and span 0.20 eV, or 29% of r²SCAN+rVV10's value. RPBE, without dispersion, has the opposite sign to r²SCAN+rVV10.", "zero_point_term_to_add_eV": {"r²SCAN+rVV10": 0.04}}, {"quantity": "reverse barrier", "definition": "The energy of the saddle less that of the path's end.", "eV": {"r²SCAN+rVV10": 0.24, "CCSD(T) on a cluster": 0.28, "HSE06-D3(BJ)": 0.22, "rev-vdW-DF2": 0.21, "RPBE": 0.3, "ωB97M-V on a cluster": 0.27}, "agreement": "The slab's 3 methods with dispersion span 0.03 eV, or 12% of r²SCAN+rVV10's value.", "zero_point_term_to_add_eV": {"r²SCAN+rVV10": -0.13}}, {"quantity": "largest rise", "definition": "Each method's own largest rise from one state to a later one, between the reactants and the products, among the states that it calculated. In r²SCAN+rVV10 it's from the path's end to the products apart.", "eV": {"r²SCAN+rVV10": 0.82, "CCSD(T) on a cluster": 0.65, "HSE06-D3(BJ)": 0.64, "rev-vdW-DF2": 0.73, "RPBE": 0.07, "ωB97M-V on a cluster": 0.64}, "agreement": "The slab's 3 methods with dispersion span 0.18 eV, or 22% of r²SCAN+rVV10's value."}, {"quantity": "adsorption energy", "definition": "The energy of the path's start less that of the reactants apart. It's negative where the gas binds, before it reacts. Only places near the reacting sites were searched.", "eV": {"r²SCAN+rVV10": -0.7, "CCSD(T) on a cluster": -0.51, "HSE06-D3(BJ)": -0.53, "rev-vdW-DF2": -0.55, "RPBE": 0.0, "ωB97M-V on a cluster": -0.56}, "agreement": "The slab's 3 methods with dispersion agree on the sign, and span 0.17 eV, or 24% of r²SCAN+rVV10's value.", "zero_point_term_to_add_eV": {"r²SCAN+rVV10": 0.11}}, {"quantity": "reaction energy", "definition": "The energy of the products apart less that of the reactants apart. It's negative where the step releases energy. The surface after was relaxed from this path's end, and may not be in its lowest form.", "eV": {"r²SCAN+rVV10": -0.1, "CCSD(T) on a cluster": -0.04, "HSE06-D3(BJ)": -0.06, "rev-vdW-DF2": -0.02, "RPBE": -0.42, "ωB97M-V on a cluster": -0.1}, "agreement": "The slab's 3 methods with dispersion agree on the sign, and span 0.08 eV. RPBE, without dispersion, has the same sign as r²SCAN+rVV10."}, {"quantity": "reaction energy to the lowest product found", "definition": "The same equation's energy, to the lowest product of a separate search over sites and conformers, which a learned potential proposed and DFT relaxed. No path to that product was calculated. This case's series take this value. Its route or site, before it relaxed: at the grafted Sn, with the molecule's hydrogen going straight to the NMe₂. In it Sn112 is bonded to O98, O135, N118 and C113; O135 is bonded to H137 and Sn112.", "eV": {"r²SCAN+rVV10": -0.38, "HSE06-D3(BJ)": -0.31, "rev-vdW-DF2": -0.3, "RPBE": -0.63}, "agreement": "The slab's 3 methods with dispersion agree on the sign, and span 0.08 eV, or 21% of r²SCAN+rVV10's value. RPBE, without dispersion, has the same sign as r²SCAN+rVV10."}, {"quantity": "reaction energy before anything leaves", "definition": "The energy of the path's end less that of the reactants apart.", "eV": {"r²SCAN+rVV10": -0.91, "CCSD(T) on a cluster": -0.69, "HSE06-D3(BJ)": -0.7, "rev-vdW-DF2": -0.75, "RPBE": -0.22, "ωB97M-V on a cluster": -0.74}, "agreement": "The slab's 3 methods with dispersion agree on the sign, and span 0.21 eV, or 23% of r²SCAN+rVV10's value. RPBE, without dispersion, has the same sign as r²SCAN+rVV10.", "zero_point_term_to_add_eV": {"r²SCAN+rVV10": 0.17}}, {"quantity": "desorption energy of what leaves", "definition": "The energy of the products apart less that of the path's end. It includes the surface's relaxation afterwards, and no barrier to it was searched for.", "eV": {"r²SCAN+rVV10": 0.82, "CCSD(T) on a cluster": 0.65, "HSE06-D3(BJ)": 0.64, "rev-vdW-DF2": 0.73, "RPBE": -0.2, "ωB97M-V on a cluster": 0.64}, "agreement": "The slab's 3 methods with dispersion agree on the sign, and span 0.18 eV, or 22% of r²SCAN+rVV10's value. RPBE, without dispersion, has the opposite sign to r²SCAN+rVV10."}], "rate_constants": {"about": "log₁₀ of rates in s⁻¹ over one saddle at one site, by harmonic transition-state theory. Each takes its method's energies, and r²SCAN+rVV10's quantum vibrations of the atoms that the zero-point terms cover, with those under 50 cm⁻¹ raised to that. The spread is that of the methods with dispersion. It isn't the whole error, since tunnelling, other paths, anharmonic motion and the other atoms' entropy are left out. None is given where a barrier is too low for the theory, or from a molecule that the method binds by under 3kT. They haven't been checked against measurements, and aren't rates of growth or etching.", "tables": [{"of": "From the gas over the saddle. It's for a free site and an ideal gas at 1 Torr, and holds while adsorbed molecules mostly desorb again. None is given where they would mostly fill the site. The products lie above this saddle, so the whole step can be far slower.", "rates": [{"celsius": 400, "log10_per_second": {"r²SCAN+rVV10": null, "CCSD(T) on a cluster": 4.7, "HSE06-D3(BJ)": null, "rev-vdW-DF2": null, "RPBE": 1.1, "ωB97M-V on a cluster": null}}]}, {"of": "Backwards from the path's end over the saddle. The molecule can desorb instead, so this doesn't rank gases by how readily they react.", "rates": [{"celsius": 100, "log10_per_second": {"r²SCAN+rVV10": 11.5, "CCSD(T) on a cluster": 10.9, "HSE06-D3(BJ)": 11.7, "rev-vdW-DF2": 11.8, "RPBE": null, "ωB97M-V on a cluster": 11.0}, "spread_in_decades": 0.9}, {"celsius": 200, "log10_per_second": {"r²SCAN+rVV10": 11.8, "CCSD(T) on a cluster": 11.4, "HSE06-D3(BJ)": 12.1, "rev-vdW-DF2": null, "RPBE": null, "ωB97M-V on a cluster": 11.5}}, {"celsius": 300, "log10_per_second": {"r²SCAN+rVV10": 12.1, "CCSD(T) on a cluster": 11.7, "HSE06-D3(BJ)": null, "rev-vdW-DF2": null, "RPBE": null, "ωB97M-V on a cluster": 11.8}}, {"celsius": 400, "log10_per_second": {"r²SCAN+rVV10": null, "CCSD(T) on a cluster": 12.0, "HSE06-D3(BJ)": null, "rev-vdW-DF2": null, "RPBE": null, "ωB97M-V on a cluster": 12.0}}]}]}, "notes": ["HSE06-D3(BJ)'s exact exchange is on VASP's coarser grid (PRECFOCK = Fast). "], "states": {"about": "All of these are r²SCAN+rVV10's, unless a key names another method. An atom's number is its place in the cell, and a bonded neighbour is any atom within about 1.3 times the sum of the covalent radii, which at a saddle can be a mere contact. Energies count from the surface before the step, with any arriving gas far away. An imaginary wavenumber is from DFT's curvature along a direction that the optimiser's model gave, so its size is roughly a lower limit. Stiff vibrations are the harmonic ones above 1300 cm⁻¹, of the atoms around the reacting bonds alone. A slab's gap and edges are those of the whole thin slab at its k-points, surface states and underside included, so they aren't the material's own. Where a molecule has no bound empty level, its LUMO is a state of its box. The dipole is the whole cell's, and is positive where its positive end is on top. Bader's charges are from VASP's smooth valence density, in basins that critic2 found, and in tests lay up to 0.23 e from those of our DFT code (about 6% of Si's, and 10% of H's). ", "in_order": [{"state": "the surface before the step", "is": "a minimum", "lengths_Å": {"H109–N127": 1.66, "O106–H109": 1.01, "Sn112–N127": 2.06}, "stiff_vibrations_per_cm": [2801], "bonded_neighbours_Å": {"O106": "H109 1.01, Si82 1.61", "H109": "O106 1.01", "Sn112": "O98 1.96, N118 2.05, N127 2.06, C113 2.13", "N127": "C128 1.46, C126 1.47, Sn112 2.06"}, "bader_charges_e": {"O106": -1.51, "H109": 0.66, "Sn112": 2.01, "N127": -1.27}, "gap_eV": {"r²SCAN+rVV10": 4.24, "HSE06-D3(BJ)": 5.14}, "band_edges_from_the_vacuum_eV": {"r²SCAN+rVV10": {"highest_filled": -5.52, "lowest_empty": -1.28}, "HSE06-D3(BJ)": {"highest_filled": -6.2, "lowest_empty": -1.06}}, "dipole_e_Å": 0.89}, {"state": "the arriving gas", "is": "a molecule of H₂O", "lengths_Å": {"O135–H136": 0.96}, "stiff_vibrations_per_cm": [1629, 3778, 3882], "bonded_neighbours_Å": {"O135": "H136 0.96, H137 0.96", "H136": "O135 0.96"}, "bader_charges_e": {"O135": -1.25, "H136": 0.62}, "homo_lumo_gap_eV": {"r²SCAN+rVV10": 7.19, "HSE06-D3(BJ)": 7.95}}, {"state": "the path's start", "is": "a minimum", "energy_eV": -0.7, "lengths_Å": {"Sn112–O135": 2.77, "H136–O106": 1.66, "H109–N127": 1.59, "O135–H136": 0.99, "O106–H109": 1.03, "Sn112–N127": 2.08}, "stiff_vibrations_per_cm": [1668, 2473, 3203, 3673], "bonded_neighbours_Å": {"O106": "H109 1.03, Si82 1.61", "H109": "O106 1.03", "Sn112": "O98 1.98, N127 2.08, N118 2.08, C113 2.13", "N127": "C126 1.47, C128 1.47, Sn112 2.08", "O135": "H137 0.97, H136 0.99", "H136": "O135 0.99"}, "bader_charges_e": {"O106": -1.5, "H109": 0.65, "Sn112": 2.04, "N127": -1.24, "O135": -1.32, "H136": 0.68, "sum over the atoms from the gas": 0.0}, "gap_eV": {"r²SCAN+rVV10": 4.33, "HSE06-D3(BJ)": 5.25}, "dipole_e_Å": 0.75}, {"state": "the saddle", "is": "a saddle", "energy_eV": -0.68, "lengths_Å": {"Sn112–O135": 2.54, "H136–O106": 1.55, "H109–N127": 1.31, "O135–H136": 1.02, "O106–H109": 1.17, "Sn112–N127": 2.12}, "angles_deg": {"H136–O135–Sn112": 98, "N127–Sn112–O135": 78, "O135–H136–O106": 165, "H109–O106–H136": 83, "O106–H109–N127": 166, "Sn112–N127–H109": 104}, "imaginary_wavenumber_per_cm": 332, "stiff_vibrations_per_cm": [1401, 1583, 1696, 2801, 3642], "bonded_neighbours_Å": {"O106": "H109 1.17, Si82 1.60", "H109": "O106 1.17, N127 1.31", "Sn112": "O98 1.97, O135 2.54, N118 2.09, N127 2.12, C113 2.13", "N127": "H109 1.31, C126 1.47, C128 1.47, Sn112 2.12", "O135": "H137 0.97, H136 1.02, Sn112 2.54", "H136": "O135 1.02"}, "bader_charges_e": {"O106": -1.49, "H109": 0.59, "Sn112": 2.07, "N127": -1.23, "O135": -1.34, "H136": 0.68}, "gap_eV": {"r²SCAN+rVV10": 4.23, "HSE06-D3(BJ)": 5.15}, "dipole_e_Å": 0.92}, {"state": "the path's end", "is": "a minimum", "energy_eV": -0.91, "lengths_Å": {"Sn112–O135": 2.14, "H136–O106": 1.02, "H109–N127": 1.04, "O135–H136": 1.55, "O106–H109": 1.67, "Sn112–N127": 2.26}, "stiff_vibrations_per_cm": [1378, 1555, 2738, 3070, 3665], "bonded_neighbours_Å": {"O106": "H136 1.02, Si82 1.62", "H109": "N127 1.04", "Sn112": "O98 1.99, O135 2.14, N118 2.12, N127 2.26, C113 2.15", "N127": "H109 1.04, C128 1.48, C126 1.48, Sn112 2.26", "O135": "H137 0.97, Sn112 2.14", "H136": "O106 1.02"}, "bader_charges_e": {"O106": -1.53, "H109": 0.53, "Sn112": 2.13, "N127": -1.21, "O135": -1.31, "H136": 0.7}, "gap_eV": {"r²SCAN+rVV10": 4.04, "HSE06-D3(BJ)": 4.94}, "dipole_e_Å": 0.99}, {"state": "the surface after the step", "is": "a minimum", "lengths_Å": {"Sn112–O135": 2.02, "H136–O106": 0.98, "O135–H136": 1.8}, "stiff_vibrations_per_cm": [3415, 3557], "bonded_neighbours_Å": {"O106": "H136 0.98, Si82 1.61", "Sn112": "O98 1.98, O135 2.02, N118 1.99, C113 2.12", "O135": "H137 0.98, Sn112 2.02", "H136": "O106 0.98"}, "bader_charges_e": {"O106": -1.52, "Sn112": 2.06, "O135": -1.3, "H136": 0.71}, "gap_eV": {"r²SCAN+rVV10": 3.83, "HSE06-D3(BJ)": 4.77}, "band_edges_from_the_vacuum_eV": {"r²SCAN+rVV10": {"highest_filled": -5.52, "lowest_empty": -1.68}, "HSE06-D3(BJ)": {"highest_filled": -6.2, "lowest_empty": -1.42}}, "dipole_e_Å": 0.43}, {"state": "the leaving gas", "is": "a molecule of C₂H₇N", "lengths_Å": {"H109–N127": 1.01}, "stiff_vibrations_per_cm": [1474, 3487], "bonded_neighbours_Å": {"H109": "N127 1.01", "N127": "H109 1.01, C128 1.45, C126 1.45"}, "bader_charges_e": {"H109": 0.39, "N127": -1.14}, "homo_lumo_gap_eV": {"r²SCAN+rVV10": 5.13, "HSE06-D3(BJ)": 5.61}}]}, "structures": {"about": "Positions in Å of the reacting groups and the atoms that hold them, with the vacuum along +z. The slab is periodic in its plane, so two bonded atoms may be printed a cell apart. The minima and saddles are r²SCAN+rVV10's.", "the path's start": "Si82 3.43 2.76 12.81; O98 3.26 -1.40 13.86; O106 3.15 2.19 14.29; H109 3.79 1.63 14.89; Sn112 3.68 -1.18 15.78; C113 2.13 -1.96 17.02; N118 5.33 -2.45 15.80; C126 5.75 1.08 16.22; N127 4.31 0.77 16.12; C128 3.58 1.43 17.21; H129 6.32 0.50 15.50; H130 5.90 2.14 16.01; H131 6.13 0.88 17.23; H132 2.51 1.22 17.13; H133 3.94 1.11 18.20; H134 3.71 2.51 17.13; O135 1.46 0.34 15.10; H136 1.99 1.09 14.73; H137 1.37 -0.25 14.33", "the saddle": "Si82 3.43 2.75 12.83; O98 3.28 -1.42 13.84; O106 3.17 2.16 14.29; H109 3.81 1.57 15.05; Sn112 3.58 -1.08 15.76; C113 2.10 -1.87 17.08; N118 5.28 -2.29 15.85; C126 5.71 1.18 16.15; N127 4.27 0.89 16.08; C128 3.57 1.53 17.21; H129 6.27 0.57 15.43; H130 5.87 2.24 15.91; H131 6.11 1.00 17.15; H132 2.49 1.37 17.12; H133 3.91 1.15 18.18; H134 3.75 2.61 17.18; O135 1.58 0.32 15.05; H136 2.09 1.11 14.66; H137 1.40 -0.22 14.27", "the path's end": "Si82 3.44 2.81 12.78; O98 3.28 -1.54 13.83; O106 3.26 2.28 14.30; H109 4.11 1.47 15.50; Sn112 3.41 -1.05 15.75; C113 2.13 -1.90 17.25; N118 5.19 -2.20 15.86; C126 5.83 1.12 16.48; N127 4.38 0.91 16.33; C128 3.63 1.49 17.46; H129 6.38 0.53 15.75; H130 6.05 2.19 16.32; H131 6.15 0.85 17.49; H132 2.56 1.45 17.25; H133 3.84 0.93 18.38; H134 3.91 2.54 17.61; O135 1.88 0.30 15.10; H136 2.58 1.55 14.50; H137 1.64 -0.16 14.28"}, "run_times": ["search for the lowest product with the learned potential PET-MAD and D3(BJ), 2 runs (137 to 144 atoms): 576 to 894 s each on 16 vCPUs (AMD EPYC).", "first guesses at the step's saddles with the learned potential PET-MAD and D3(BJ), 2 runs (137 to 144 atoms): 712 to 743 s each on 16 vCPUs (AMD EPYC, Intel Xeon).", "relaxations with a learned potential, and not DFT, 3 runs (127 to 137 atoms): 25 to 59 s each on one shared H100.", "checks of the proposed structures with the learned potential PET-MAD and D3(BJ), 3 runs (137 to 144 atoms): 68 to 328 s each on 8 vCPUs (AMD EPYC, Intel Xeon).", "search for the step's paths with the learned potential PET-MAD and D3(BJ) (137 atoms): 7,374 s on 16 vCPUs (AMD EPYC).", "searches for saddles and their ends with a learned potential, and not DFT, 3 runs (137 atoms): 24 to 165 s each on one shared H100.", "single points of a molecule or a capped cluster in HSE06-D3(BJ), ωB97M-V, r²SCAN+rVV10, in a triple-zeta basis, in PySCF, 4 runs (3 to 25 atoms): 15 to 206 s each on 8 vCPUs (AMD EPYC).", "CCSD(T) of a molecule or a capped cluster in a triple-zeta basis, with MP2 in a quadruple-zeta one, in PySCF, 2 runs (18 to 25 atoms): 914 to 1,228 s each on 16 vCPUs (AMD EPYC, Intel Xeon).", "CCSD(T) of a molecule or a capped cluster in a triple-zeta basis, with MP2 in a quadruple-zeta one, in PySCF, 2 runs (3 to 10 atoms): 9 to 26 s each on 8 vCPUs (AMD EPYC).", "single points of a molecule or a capped cluster in HSE06-D3(BJ), ωB97M-V, r²SCAN+rVV10, in a triple-zeta basis, in PySCF, 3 runs (28 atoms): 165 to 265 s each on 16 vCPUs (AMD EPYC).", "CCSD(T) of a molecule or a capped cluster in a triple-zeta basis, with MP2 in a quadruple-zeta one, in PySCF, in which at least one calculation stopped for want of memory, 3 runs (28 atoms): 62 to 138 s each on 16 vCPUs (AMD EPYC).", "CCSD(T) of a molecule or a capped cluster in a triple-zeta basis, with MP2 in a quadruple-zeta one, in PySCF, 3 runs (28 atoms): 1,452 to 2,820 s each on 32 vCPUs (AMD EPYC)."]}